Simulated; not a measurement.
{"formula": "Na2MgZr2Te6", "space_group": "C2/m", "property": "electric field gradients and quadrupole couplings", "method": {"name": "r²SCAN+rVV10", "program": "dft", "known_error": "In our tests on 74 crystals, 83 quadrupole couplings of various elements lay typically 10% from the measured ones, and within 25% four times in five, though small ones can be far off."}, "notes": ["The gradients are for atoms at rest. Vzz is the tensor's principal value of largest size. A coupling is the size of eQVzz/h, for the isotope's tabulated quadrupole moment Q (Stone, IAEA, INDC(NDS)-0833, 2021). A site's number counts its element's sites in the structure's order.", "Spin–orbit coupling is left out, which can move the gradients at and beside Te. In our tests it moved some heavy elements' by next to nothing, and Bi's in Bi₂Se₃ by over half.", "The remaining notes are on the crystal's structure and ground state.", "Without spin–orbit coupling, a narrow gap in r²SCAN+rVV10 of a compound of Sb, Te, Hg or Tl can be too wide as well as too narrow.", "With spin–orbit coupling a gap in r²SCAN+rVV10 is usually too narrow, so it needn't be nearer the real one than the gap without."], "structure": {"cell": {"a": 7.183, "b": 12.514, "c": 7.844, "beta": 107.91}, "sites": [["Na", "4g", 0, 0.1647, 0], ["Mg", "2c", 0, 0, 0.5], ["Zr", "4h", 0, 0.3321, 0.5], ["Te", "4i", 0.2662, 0, 0.2752], ["Te", "8j", 0.2455, 0.1679, 0.7258]], "relaxed_in": "r²SCAN+rVV10", "starting_structure": "a calculated one from the Alexandria database"}, "values": {"sites": {"Na": {"Vzz_1e21_V_per_m2": 0.12, "asymmetry": 0.65, "Vzz_axis": "at 82° to its shortest bond (to Te)", "isotope": "23Na", "quadrupole_coupling_size_MHz": 0.302, "highest_NQR_line_MHz": 0.161}, "Mg": {"Vzz_1e21_V_per_m2": -0.36, "asymmetry": 0.39, "isotope": "25Mg", "quadrupole_coupling_size_MHz": 1.71, "highest_NQR_line_MHz": 0.499}, "Zr": {"Vzz_1e21_V_per_m2": -2.01, "asymmetry": 0.23, "isotope": "91Zr", "quadrupole_coupling_size_MHz": 8.55, "highest_NQR_line_MHz": 2.54}, "Te1": {"Vzz_1e21_V_per_m2": -2.67, "asymmetry": 0.5}, "Te2": {"Vzz_1e21_V_per_m2": -2.67, "asymmetry": 0.34}}}, "ground_state": {"method": "r²SCAN+rVV10", "program": "dft", "energy_above_hull_meV_per_atom": 22, "magnetic_order": "none"}, "run_times": {"this_property": ["r²SCAN+rVV10 single point with electric field gradients (11 atoms, 120 k-points): 5 s on 16 vCPUs (AMD EPYC)."]}}